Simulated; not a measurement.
{"formula": "C10H9NO2Se", "space_group": "P-1", "property": "relaxed structure and formation energy", "method": {"name": "r²SCAN+rVV10", "program": "dft", "known_error": "On molecular and organic crystals with hydrogen in our tests, none with a Hubbard U, it put 14 formation energies 0.1 eV per atom below their measured enthalpies, and made volumes 5% too small, on average. Its competing phases and elements may have used any of our builds. Put on one zero, their energies agreed within 0.13 meV per atom in nine of ten, but about one magnetic run in fifty ended in another state."}, "notes": ["The hull is built from a list of measured and predicted phases of these elements, in the same method. Most of those were relaxed by a learned potential and then loosely by DFT, which in a few left the potential's cell as it was.", "The formation energy leaves out zero-point energy, which matters with so much hydrogen.", "The cohesive energy is relative to free atoms, and not to free molecules.", "An organic compound can lie far above the hull and still keep, since its bonds change only over high barriers.", "The groups are judged by their atoms' distances, and leave out bonds to metals.", "A label such as C1 counts that element's sites, in the structure's order.", "The formation energy is relative to graphite, H₂ molecules, O₂ molecules, N₂ molecules and trigonal Se.", "Our list of phases has no other structure of this formula, so none was compared.", "In a crystal of molecules, the gap in r²SCAN+rVV10 was typically 35 to 45% narrower than by G₀W₀ in our tests."], "values": {"formation_energy_eV_per_atom": -0.173, "energy_above_hull_meV_per_atom": 203, "cohesive_energy_eV_per_atom": 5.01, "band_gap_eV": 2.55, "gap_is_direct": false, "least_direct_gap_eV": 2.6, "density_g_per_cm3": 1.9, "volume_Å3_per_atom": 9.65, "magnetic_order": "none", "covalent_groups_of_non_metals_per_formula_unit": {"C10H9NO2Se": 1}, "dimensions_of_bonding": 0, "is_polar": false, "nearest_neighbours_Å": {"C–H": 1.08, "C–O": 1.22, "C–C": 1.38, "C–N": 1.39, "N–Se": 1.88}, "neighbours": {"C1, C3, C7 and C8": "1 H at 1.08 Å and 2 C at 1.38 to 1.40 Å (C–C–C 118 to 122°)", "C2": "3 C (2 at 1.40 and 1 at 1.46 Å)", "C4 and C6": "1 O at 1.22 Å, 1 N at 1.39 to 1.40 Å and 1 C at 1.46 to 1.50 Å", "C5": "2 C at 1.39 and 1.40 Å (121° apart) and 1 Se at 1.89 Å", "C9": "2 H at 1.09 and 1.10 Å (105° apart) and 2 C at 1.50 and 1.51 Å (C–C–C 114°)", "C10": "3 H at 1.09 Å and 1 C at 1.51 Å", "H1, H2, H3, H4, H5, H6, H7, H8 and H9": "1 C at 1.08 to 1.10 Å", "O1 and O2": "1 C at 1.22 Å", "N": "2 C at 1.39 and 1.40 Å (130° apart) and 1 Se at 1.88 Å", "Se": "1 N at 1.88 Å and 1 C at 1.89 Å (N–Se–C 85°)"}, "lowest_mixture_of_other_formulas": [{"formula": "C", "share_of_atoms": 0.417}, {"formula": "H2O", "space_group": "R-3", "share_of_atoms": 0.183, "formation_energy_eV_per_atom": -1.067, "structure_is_from": "the Materials Project"}, {"formula": "NH3·H2O", "space_group": "Pbca", "share_of_atoms": 0.183, "formation_energy_eV_per_atom": -0.675}, {"formula": "(NH4)2Se5", "space_group": "P2_1/c", "share_of_atoms": 0.13, "formation_energy_eV_per_atom": -0.278, "structure_is_by_analogy": true}, {"formula": "CH4", "space_group": "I-43m", "share_of_atoms": 0.087, "formation_energy_eV_per_atom": -0.258, "structure_is_from": "the Materials Project"}], "energy_above_that_mixture_meV_per_atom": 203}, "measured": ["Measured at 298 K: a = 6.886 Å, b = 8.084 Å, c = 9.835 Å, α = 70.54°, β = 75.90° and γ = 71.25° (Peng et al., Acta Crystallographica C, 2000; COD 2011502). The relaxed volume is 8.1% smaller. In the measured cell, the relaxed fractional coordinates put every atom but H within 0.15 Å of its measured place, and every H within 0.30 Å. A measured place of H is often rough, above all where it was found with X-rays, which hardly see H and put it too near the atom that it is bonded to.", "Measured: volume 10.50 Å³/atom (298 K, diffraction)."], "structure": {"cell": {"a": 6.739, "b": 7.82, "c": 9.505, "alpha": 72.33, "beta": 74.75, "gamma": 71.13}, "sites": [["C", "2i", 0.017, 0.4549, 0.316], ["C", "2i", 0.043, 0.3257, 0.9182], ["C", "2i", 0.1188, 0.4408, 0.7844], ["C", "2i", 0.1112, 0.9787, 0.2802], ["C", "2i", 0.1677, 0.6849, 0.0505], ["C", "2i", 0.1711, 0.2128, 0.0332], ["C", "2i", 0.2282, 0.4651, 0.2815], ["C", "2i", 0.3061, 0.5793, 0.1495], ["C", "2i", 0.3366, 0.9381, 0.2997], ["C", "2i", 0.3935, 0.7847, 0.4365], ["H", "2i", 0.0369, 0.6366, 0.5798], ["H", "2i", 0.2828, 0.4476, 0.7612], ["H", "2i", 0.2952, 0.8207, 0.5398], ["H", "2i", 0.3349, 0.381, 0.3592], ["H", "2i", 0.3584, 0.0689, 0.3046], ["H", "2i", 0.3738, 0.6536, 0.4314], ["H", "2i", 0.4419, 0.9073, 0.196], ["H", "2i", 0.4697, 0.5869, 0.1226], ["H", "2i", 0.4394, 0.2357, 0.5606], ["O", "2i", 0.022, 0.0958, 0.6321], ["O", "2i", 0.3567, 0.2064, 0.0283], ["N", "2i", 0.0501, 0.1115, 0.1524], ["Se", "2i", 0.2332, 0.8522, 0.8657]], "relaxed_in": "r²SCAN+rVV10", "before_relaxation": {"source": "a measured one from the Crystallography Open Database", "space_group": "P-1", "cell": {"a": 6.886, "b": 8.084, "c": 9.835, "alpha": 70.54, "beta": 75.9, "gamma": 71.25}, "sites": [["C", "2i", 0.0257, 0.4498, 0.314], ["C", "2i", 0.0418, 0.332, 0.9148], ["C", "2i", 0.1119, 0.448, 0.784], ["C", "2i", 0.1216, 0.9851, 0.2723], ["C", "2i", 0.1607, 0.682, 0.0546], ["C", "2i", 0.174, 0.2188, 0.0281], ["C", "2i", 0.2294, 0.4628, 0.2807], ["C", "2i", 0.301, 0.5775, 0.1527], ["C", "2i", 0.3412, 0.9471, 0.2935], ["C", "2i", 0.394, 0.801, 0.4341], ["H", "2i", 0.0182, 0.6274, 0.5979], ["H", "2i", 0.2481, 0.4563, 0.763], ["H", "2i", 0.3061, 0.8396, 0.516], ["H", "2i", 0.3204, 0.3917, 0.3469], ["H", "2i", 0.3652, 0.0587, 0.2942], ["H", "2i", 0.3743, 0.6897, 0.4332], ["H", "2i", 0.4334, 0.9088, 0.2115], ["H", "2i", 0.4374, 0.5853, 0.1322], ["H", "2i", 0.4633, 0.2169, 0.5584], ["O", "2i", 0.0067, 0.0882, 0.6428], ["O", "2i", 0.3534, 0.2122, 0.0223], ["N", "2i", 0.0575, 0.1158, 0.1448], ["Se", "2i", 0.2186, 0.8501, 0.8733]]}}, "notes_on_the_results": {"notes": ["DFT reaches this structure both by itself and after a learned potential has taken the relaxation's first steps. No distortion of lower symmetry was looked for, except any that an order of spins or orbitals brings, so the crystal may be unstable against one.", "Its volume ends 8% smaller than in the measured structure from which it began. The calculation leaves out thermal and zero-point expansion.", "The strongest bonds, judged by their lengths, form separate C₁₀H₉O₂NSe groups, and the shortest contact between those is H–H at 2.08 Å. Between atoms other than H it is O–Se at 3.04 Å.", "No moments survive from a start with parallel spins.", "The band gap is indirect, from the zone-boundary point k = (0.5, 0.5, 0) to a point near k = (0.17, 0.24, 0.57). The least direct gap lies at the zone-boundary point k = (0.5, 0.5, 0). Here k is in the reciprocal axes of the conventional cell."]}, "run_times": {"relaxation_and_ground_state": ["The learned potential PET-MAD, first guess at the structure, which DFT may not use (46 atoms): 22 s on 4 vCPUs (Intel Xeon).", "r²SCAN+rVV10 single point, 2 runs (46 atoms, 24 k-points, spin-polarised): 13 s each on 16 vCPUs (AMD EPYC).", "r²SCAN+rVV10 relaxation, 5 runs (46 atoms): from 13 s (12 k-points, 8 steps) to 34 s (24 k-points, 15 steps) on 16 vCPUs (AMD EPYC), summing to 96 s.", "r²SCAN+rVV10 single point with band energies, 3 runs (46 atoms, 24 k-points): from 8 s (bands at 15 k-points) to 20 s (bands at 93 k-points) on 16 vCPUs (AMD EPYC), summing to 39 s.", "Together these used 44 vCPU-minutes."]}}